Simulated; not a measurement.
{"material": "amorphous Si₉₃Al₇ oxynitride with 91% N", "nominal_atomic_percent": {"Al": 2.98, "N": 52.29, "O": 5.17, "Si": 39.57}, "how_its_cells_were_made": "The learned potential PET-MAD-S 1.6 cooled 6 melts of about 101 atoms (starting temperature 3700 to 4200 K) at 82 to 93 K/ps, with its pressure corrected to DFT's, to 45% of their starting temperature, and then to 300 K in a few ps. VASP, in r²SCAN+rVV10 without spin, then relaxed each glass's atoms and volume at 0 K. Springs kept the hot anions from pairing. So fast a quench leaves more disorder than a real glass has, and the composition may really crystallise or unmix.", "cell": "Number 6 of 6. One cell's values scatter about the glass's.", "atoms_in_the_cell": {"Al": 3, "N": 53, "O": 5, "Si": 40}, "structure": {"method": "A learned potential's quench, last relaxed in r²SCAN+rVV10 by our DFT code.", "cubic_cell_side_angstrom": 10.322, "positions_angstrom": {"Al": [[5.47, 0.33, 4.96], [7.53, 7.58, 4.9], [10.1, 8.29, 4.14]], "N": [[1.53, 8.93, 4.0], [8.57, 2.82, 10.03], [6.04, 7.71, 3.43], [6.35, 6.15, 8.63], [3.73, 6.45, 5.04], [1.82, 2.41, 6.79], [0.63, 3.32, 0.73], [6.78, 8.89, 0.7], [9.74, 3.47, 7.98], [6.79, 0.08, 3.54], [2.8, 9.66, 6.97], [8.51, 0.91, 8.16], [9.21, 6.58, 7.61], [5.67, 10.13, 8.61], [4.69, 2.38, 2.9], [7.78, 8.68, 8.39], [3.7, 9.02, 9.52], [2.89, 6.36, 10.31], [0.55, 0.73, 2.0], [6.91, 0.19, 6.1], [3.47, 7.41, 2.58], [6.56, 6.98, 6.34], [2.97, 1.96, 1.25], [1.15, 7.81, 8.87], [3.83, 1.62, 8.68], [5.59, 4.9, 3.58], [4.18, 9.32, 4.61], [5.31, 6.16, 1.16], [1.1, 1.26, 9.41], [9.33, 1.31, 4.3], [6.52, 2.75, 7.92], [6.87, 2.78, 4.89], [9.59, 8.4, 2.34], [3.6, 6.17, 7.63], [1.32, 3.04, 3.19], [7.97, 6.07, 2.56], [2.84, 4.67, 2.11], [4.85, 10.1, 1.49], [9.36, 6.56, 4.8], [1.15, 5.19, 6.3], [5.19, 4.45, 6.31], [0.07, 5.66, 2.32], [4.61, 4.29, 9.46], [2.03, 3.95, 8.68], [8.93, 7.2, 0.0], [9.49, 9.83, 10.24], [1.62, 8.72, 1.06], [8.74, 8.94, 5.07], [7.49, 2.91, 2.48], [1.23, 7.6, 6.23], [5.83, 2.13, 0.33], [4.57, 1.72, 5.88], [2.16, 1.05, 4.55]], "O": [[3.3, 3.68, 4.65], [7.04, 4.55, 0.43], [9.22, 3.98, 4.27], [0.08, 5.35, 9.74], [0.19, 9.86, 7.52]], "Si": [[10.06, 6.78, 9.11], [1.37, 8.78, 7.45], [2.41, 7.99, 10.01], [6.28, 6.16, 2.58], [8.05, 0.07, 4.78], [8.34, 2.66, 3.99], [4.43, 4.9, 4.85], [5.29, 9.44, 10.21], [0.07, 9.54, 1.35], [8.24, 2.55, 8.35], [4.38, 7.75, 4.05], [2.5, 6.37, 6.32], [10.24, 6.42, 6.26], [6.24, 9.38, 2.32], [3.06, 3.05, 2.7], [7.29, 2.98, 0.79], [9.22, 5.41, 3.57], [1.32, 1.75, 0.79], [2.24, 8.48, 2.57], [0.96, 3.82, 7.26], [10.0, 0.36, 8.84], [1.1, 4.33, 2.03], [9.25, 6.86, 1.64], [7.53, 7.11, 7.76], [5.18, 2.66, 9.13], [3.62, 6.05, 1.49], [7.19, 10.18, 7.73], [3.96, 10.21, 8.22], [0.69, 1.47, 3.59], [3.18, 5.17, 9.03], [4.6, 1.47, 1.42], [8.19, 8.72, 10.05], [9.99, 3.77, 9.73], [2.97, 2.24, 5.54], [5.85, 5.36, 10.06], [2.62, 9.81, 5.1], [6.07, 3.23, 3.4], [5.86, 2.84, 6.31], [5.37, 5.95, 7.18], [2.27, 2.23, 8.47]]}}, "density": {"method": "The volume that VASP's r²SCAN+rVV10 gave after the learned potential's quench.", "known_error": "It was 4% from the measured density (root mean square) in 45 oxide glasses and dense films.", "g_per_cm3": 3.06}, "thermal_conductivity": {"method": "Calculated by the harmonic theory of Allen and Feldman, in r²SCAN+rVV10 without spin, by our plane-wave PAW DFT code. That relaxed the cell's atoms again at its volume, to 0.003 eV/Å, and found its force constants by perturbation theory, at 500 eV and Γ. They were interpolated to 4×4×4 wavevectors, with the long-ranged forces of the Born charges. A mode's diffusivity sums its couplings to the others by the heat flux, and we gave that sum's delta function a Gaussian's standard deviation of 1.8 meV, which is four spacings of the lower half of the modes. The modes have Bose–Einstein statistics, and the structure is frozen at every temperature. Anharmonicity, the long free paths of sound waves, any electrons' heat and a film's interfaces are left out.", "known_error": "It usually reads low, and it failed its check on films. For about 55 bulk oxide glasses at room temperature, it gave a median 0.8 of the measured value, and 0.65 to 1.1 for eight in ten. About a quarter of those were measured as diffusivities, which we multiplied by our own heat capacities. For 19 oxide and nitride films the median was 0.8 too, but that range was 0.5 to 1.6, and it predicted the changes between one laboratory's films no better than assuming none. In–Zn and In–Ga–Zn oxides read 0.45 to 0.75, and no oxide of Hf or Zr could be checked. Other temperatures are nearly unchecked, and the cold values can be much lower still, as Si₃N₄'s was at 100 K.", "cautions": ["Some of these results are doubtful; see the notes after them."], "at_300_k_w_per_m_k": 1.53, "along_x_y_and_z_at_300_k_w_per_m_k": [1.62, 1.43, 1.54], "by_temperature_w_per_m_k": {"100 K": 0.529, "150 K": 0.884, "200 K": 1.16, "250 K": 1.37, "300 K": 1.53, "400 K": 1.74, "500 K": 1.87, "600 K": 1.95}, "notes_on_the_results": {"cautions": ["In this cell, halving or doubling the Gaussian changes the value at 100 K by 18%."]}}, "dielectric_response": {"method": "Perturbation theory in r²SCAN+rVV10 by our DFT code, on a shifted 2×2×2 mesh, with the ions' part from the harmonic modes at Γ. One soft mode can dominate that part in a cell.", "known_error": "These weren't themselves checked against measurements. In 356 oxide cells both constants were a median 2% above those of a method in VASP, whose static constant erred by about 25% against measured oxides. That one was 1.6 to 1.8 times too high for five of nine films with much La or Zr, and only 0.4 to 0.6 of the four highest measured constants, those of Nb₂O₅, SrTa₂O₆, LaLuO₃ and a bismuth borate.", "electronic_dielectric_constant": 4.04, "static_dielectric_constant": 8.34, "mean_born_charges_e": {"Al": 2.79, "N": -2.46, "O": -2.07, "Si": 3.31}}, "run_times": ["r²SCAN+rVV10 relaxation, perturbation theory with a field and Allen–Feldman sums in our DFT code (101 atoms): 376 s on 16 vCPUs (AMD EPYC)."]}